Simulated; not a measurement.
{"formula": "Zr4Nb2C3Sb3", "space_group": "C2/c", "property": "orbital make-up of the electronic states", "method": {"name": "r²SCAN, with Löwdin's projections of the states", "program": "our DFT code", "known_error": "In our tests on 61 crystals, our DFT code and VASP agreed within 0.05 eV on a centre and 1 point on a share nine times in ten, but another choice of orbitals often changes a share by 10 to 60% of itself, and typically moves a centre by 0.1 eV, or by 0.3 for an early metal's d and 0.7 for a metal's p."}, "notes": ["Our DFT code projects the states on free atoms' orbitals, made orthogonal by Löwdin's method, and our own script averages over energy, so counts and shares are approximate.", "A shell's centre is the mean energy of the middle 80% of its filled states, over all its element's atoms, and its marks are the means around their 10% and 90% points. Its count includes its share of the bonds, so a formally empty shell has one too.", "Energies are from the Fermi level, and states are counted down to −17 eV. A shell may have gaps between its marks, so its centre is a mean and needn't be a level. Weight in a distant band can pull a mark far out, and the centre too.", "Densities of states are of both spins, and are converged to about 5%, except beside narrow peaks and in dips. Those at the Fermi level are averaged over about 0.1 eV, so beside a steep edge they take in its tail.", "The rest of the states lies in shells that aren't named, such as most elements' outer s, or in no orbital, as between the atoms. Most metals' empty p shells aren't projected on, so their neighbours' counts and shares take in part of that weight.", "These states are calculated without spin–orbit coupling, which would split Sb 5p."], "values": {"filled_shells": {"Zr 4d": {"electrons_per_atom": 3.0, "centre_eV": null, "lower_mark_eV": null, "upper_mark_eV": -0.5}, "Nb 4d": {"electrons_per_atom": 4.1, "centre_eV": -2.92, "lower_mark_eV": null, "upper_mark_eV": -0.5}, "C 2p": {"electrons_per_atom": 3.3, "centre_eV": -3.64, "lower_mark_eV": -5.0, "upper_mark_eV": -2.5}, "Sb 5s": {"electrons_per_atom": 1.5, "centre_eV": -9.91, "lower_mark_eV": -11.6, "upper_mark_eV": -6.3}, "Sb 5p": {"electrons_per_atom": 3.5, "centre_eV": -3.38, "lower_mark_eV": -6.1, "upper_mark_eV": -0.8}}, "states_at_the_fermi_level_per_eV_per_atom": 0.48, "mean_states_per_eV_per_atom_in_ranges_from_the_fermi_level": {"−1.5 to 0 eV": 0.43, "−0.3 to 0 eV": 0.51, "0 to 0.3 eV": 0.43, "0 to 1.5 eV": 0.43}, "shares_at_the_fermi_level_percent": {"Zr 4d": 43, "Nb 4d": 28, "Sb 5p": 21, "C 2p": 5, "Sb 5s": 1, "the rest": 3}, "states_at_the_fermi_level_per_eV_per_atom_of_its_element": {"Zr 4d": 0.62, "Nb 4d": 0.8, "C 2p": 0.1, "Sb 5s": 0.018, "Sb 5p": 0.4}}, "structure": {"cell": {"a": 10.316, "b": 5.985, "c": 13.879, "beta": 104.33}, "sites": [["Zr", "8f", 0.1136, 0.0807, 0.0903], ["Zr", "8f", 0.2185, 0.0845, 0.4098], ["Nb", "8f", 0.0581, 0.4152, 0.9202], ["C", "4c", 0.25, 0.25, 0], ["C", "8f", 0.0824, 0.2527, 0.5], ["Sb", "4e", 0, 0.9003, 0.25], ["Sb", "8f", 0.1587, 0.424, 0.2496]], "relaxed_in": "r²SCAN", "starting_structure": "a calculated one from the Open Quantum Materials Database"}, "ground_state": {"method": "r²SCAN", "program": "our DFT code", "energy_above_hull_meV_per_atom": 51, "magnetic_order": "none"}, "notes_on_the_results": {"notes": ["Part of Zr 4d lies far down, among the s bands, which pull its lower mark down to −8.1 eV, and can pull its centre too, which comes out at −2.94 eV, so neither is given as a value.", "Part of Nb 4d lies far down, among the s bands, which pull its lower mark down to −7.5 eV, so that isn't given as a value.", "Within 1.5 eV of the Fermi level the density of states, per eV and atom and averaged over about 0.1 eV, is highest (0.57) at −0.40 eV. It stays above half of that from −1.28 to +0.38 eV. Within 1.5 eV of the Fermi level it is lowest (0.25) at −1.40 eV."]}, "run_times": {"this_property": ["Our DFT code, r²SCAN single point with density of states (24 atoms, 147 k-points, 845-point k-mesh for the density of states): 3.9 min on 16 vCPUs (Intel Xeon)."]}}